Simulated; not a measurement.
{"formula": "Y6SiAs2Te3", "space_group": "C2/m", "property": "relaxed structure and formation energy", "method": {"name": "r²SCAN+rVV10", "program": "dft"}, "notes": ["A learned potential took the relaxation's first steps, and DFT finished it. No distortion of lower symmetry was looked for, except any that an order of spins or orbitals brings, so the crystal may be unstable against one.", "The values with spin–orbit coupling rest on a further run, with no atom moved. All the others leave it out.", "The hull is built from a list of measured and predicted phases of these elements, in the same method. Most of those were relaxed by a learned potential and then loosely by DFT, which in a few left the potential's cell as it was.", "In our tests the cohesive energies of 22 transition metals missed by 0.4 eV per atom on average, and a compound carries its elements' errors in proportion.", "The states at the Fermi level are averaged over about 0.1 eV.", "A label such as Y1 counts that element's sites, in the structure's order.", "Our list of phases has no other structure of this formula, so none was compared."], "values": {"formation_energy_eV_per_atom": -1.637, "energy_above_hull_meV_per_atom": 3, "cohesive_energy_eV_per_atom": 5.35, "band_gap_eV": 0.0, "states_at_fermi_level_per_eV_per_atom": 0.33, "unenhanced_sommerfeld_coefficient_mJ_per_K2_per_mol_of_atoms": 0.79, "density_g_per_cm3": 5.65, "volume_Å3_per_atom": 26.82, "magnetic_order": "none", "formation_energy_with_spin_orbit_eV_per_atom": -1.633, "band_gap_with_spin_orbit_eV": 0.0, "states_at_fermi_level_with_spin_orbit_per_eV_per_atom": 0.33, "dimensions_of_bonding": 3, "is_polar": false, "nearest_neighbours_Å": {"Y–Si": 2.83, "Y–As": 2.87, "Y–Te": 3.11}, "neighbours": {"Y1": "1 Si at 2.83 Å, 2 As at 2.89 Å and 3 Te at 3.13 Å", "Y2": "3 As at 2.87 Å and 3 Te (2 at 3.11 and 1 at 3.12 Å) [YAs₃Te₃ octahedron, angles 85 to 94°]", "Y3": "2 Si at 2.86 Å, 1 As at 2.91 Å and 3 Te (1 at 3.13 and 2 at 3.14 Å)", "Si": "6 Y (2 at 2.83 and 4 at 2.86 Å) [octahedron, angles 86 to 94°]", "As": "6 Y (3 at 2.87, 2 at 2.89 and 1 at 2.91 Å)", "Te1 and Te2": "6 Y at 3.11 to 3.14 Å"}, "shortest_distances_of_other_pairs_Å": {"Y–Y": 3.88}, "lowest_mixture_of_other_formulas": [{"formula": "Y4SiAsTe2", "space_group": "P2/m", "share_of_atoms": 0.667, "formation_energy_eV_per_atom": -1.567, "structure_is_from": "Alexandria"}, {"formula": "Y2AsTe", "space_group": "P6_3/mmc", "share_of_atoms": 0.333, "formation_energy_eV_per_atom": -1.787, "structure_is_by_analogy": true}], "energy_above_that_mixture_meV_per_atom": 3}, "structure": {"cell": {"a": 18.566, "b": 4.194, "c": 8.546, "beta": 104.73}, "sites": [["Y", "4i", 0.1576, 0, 0.0976], ["Y", "4i", 0.1731, 0, 0.5666], ["Y", "4i", 0.4947, 0, 0.7705], ["Si", "2a", 0, 0, 0], ["As", "4i", 0.3329, 0, 0.6656], ["Te", "2c", 0, 0, 0.5], ["Te", "4i", 0.3317, 0, 0.1671]], "relaxed_in": "r²SCAN+rVV10", "before_relaxation": {"source": "a calculated one from the Alexandria database", "space_group": "C2/m", "cell": {"a": 18.687, "b": 4.212, "c": 8.596, "beta": 104.88}, "sites": [["Y", "4i", 0.157, 0, 0.0974], ["Y", "4i", 0.1732, 0, 0.5662], ["Y", "4i", 0.4947, 0, 0.7714], ["Si", "2a", 0, 0, 0], ["As", "4i", 0.3331, 0, 0.6659], ["Te", "2c", 0, 0, 0.5], ["Te", "4i", 0.3316, 0, 0.1669]]}}, "notes_on_the_results": {"notes": ["Through its 2 As and 3 Te, Y1 shares edges with 8 Y, and corners with 9 Y (Y–As/Te–Y 83 to 179°). Through its 3 As and 3 Te, Y2 shares edges with 12 Y, and corners with 6 Y (Y–As/Te–Y 178 to 180°). Through its 1 As and 3 Te, Y3 shares edges with 5 Y, and corners with 10 Y (Y–As/Te–Y 83 to 180°). That count leaves out Si.", "The formation energy is relative to hcp Y (ferromagnetic in r²SCAN+rVV10, unlike the real metal; the moments lower that metal by about 40 meV per Y atom), diamond Si, grey As and trigonal Te.", "The relaxed crystal is itself among the listed phases, one from Alexandria.", "No lower state came from starting with parallel spins."], "on_the_method": {"known_error": "On compounds with a large volume per atom in our tests, it missed measured formation enthalpies by 0.06 eV per atom and volumes by 1.7% on average. Its competing phases and elements may have used any of our builds. Put on one zero, their energies agreed within 0.13 meV per atom in nine of ten, but about one magnetic run in fifty ended in another state."}}, "run_times": {"relaxation_and_ground_state": ["The learned potential PET-MAD, first guess at the structure, which DFT may not use (12 atoms): 14 s on 4 vCPUs (AMD EPYC).", "r²SCAN+rVV10 single point (12 atoms, 36 k-points, spin-polarised): 18 s on 4 vCPUs (AMD EPYC).", "r²SCAN+rVV10 single point, 4 runs (12 atoms): from 8 s (108 k-points, light settings) to 15 s (288 k-points) on 16 vCPUs (AMD EPYC), summing to 44 s.", "r²SCAN+rVV10 relaxation (12 atoms, 135 k-points, 5 steps): 15 s on 16 vCPUs (AMD EPYC).", "r²SCAN+rVV10 single point with band energies (12 atoms, 160 k-points, bands at 225 k-points): 26 s on 16 vCPUs (AMD EPYC).", "r²SCAN+rVV10 single point with density of states (12 atoms, 80 k-points, 640-point k-mesh for the density of states): 25 s on 16 vCPUs (Intel Xeon).", "r²SCAN+rVV10+SOC single point with density of states (12 atoms, 80 k-points, 640-point k-mesh for the density of states): 61 s on 16 vCPUs (AMD EPYC).", "Together these used 48 vCPU-minutes."]}}